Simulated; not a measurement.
{"formula": "SrCa2MnBr8", "space_group": "P2/m", "property": "magnetic ordering temperature, exchange couplings and magnons", "method": {"name": "r²SCAN+U+rVV10 (U = 1.7 eV on Mn) fit to collinear orders' energies, with a classical Monte Carlo", "program": "The DFT code and UppASD 6.0.2", "known_error": "On oxides and fluorides with a U it was mostly too low, and came within a quarter of the measured ordering temperature for 7 of 9 in our first test but only 1 of 11 in a second, where it gave 0.1 to 2 times the measured one, and it was far too high for a ferromagnetic iodide."}, "notes": ["These values belong to the calculated collinear order, which may well not be the real one, and another order would have others.", "The couplings are from the energies of collinear orders, with the relaxed crystal held. 14 runs were made, in cells of up to 24 atoms. The k-meshes have 16 to 27 points.", "The Curie–Weiss temperature is much rougher than an ordering temperature, and can have the wrong sign where couplings compete.", "A coupling's neighbours are the number of such pairs that an atom of its first site has, on average.", "With the same couplings, quantum spins S would have mean-field and Curie–Weiss temperatures (S + 1)/S times as large as these classical ones.", "With a U the couplings and magnons may still be too strong. Classical spins order too low, which can hide that in the temperature.", "The remaining notes are on the crystal's structure and ground state.", "In our tests on five chlorides and bromides, the gap in r²SCAN with a U was up to 1.5 eV too narrow.", "r²SCAN+U+rVV10 can choose the wrong magnetic order, or give one to a crystal that really has none."], "caution": "Some of these results are doubtful; see the notes after them.", "structure": {"cell": {"a": 6.477, "b": 8.588, "c": 6.841, "beta": 90.38}, "sites": [["Sr", "1a", 0, 0, 0], ["Ca", "2l", 0.5, 0.2606, 0.5], ["Mn", "1b", 0, 0.5, 0], ["Br", "2m", 0.2634, 0, 0.6417], ["Br", "2n", 0.2446, 0.5, 0.6691], ["Br", "4o", 0.2411, 0.276, 0.1537]], "relaxed_in": "r²SCAN+U+rVV10 (U = 1.7 eV on Mn)", "starting_structure": "a calculated one from the Alexandria database"}, "values": {"neel_temperature_K": 0.93, "mean_field_temperature_K": 1.4, "curie_weiss_temperature_K": -1.6, "model_keeps_the_order": true, "magnon_bandwidth_meV": 0.16, "mean_spins_with_what_they_induce_μB": {"Mn": 5.0}, "chief_couplings": [{"pair": "Mn–Mn", "distance_Å": 6.48, "neighbours": 2, "spins": "opposed", "J_meV": -0.05}, {"pair": "Mn–Mn", "distance_Å": 6.84, "neighbours": 2, "spins": "parallel", "J_meV": -0.01}, {"pair": "Mn–Mn", "distance_Å": 8.59, "neighbours": 2, "spins": "opposed", "J_meV": -0.04}, {"pair": "Mn–Mn", "distance_Å": 9.39, "neighbours": 2, "spins": "opposed", "J_meV": -0.11}]}, "ground_state": {"method": "r²SCAN+U+rVV10", "program": "dft", "energy_above_hull_meV_per_atom": 39, "magnetic_order": "antiferromagnetic", "kind_of_order_is_decided_in_this_method": false}, "notes_on_the_results": {"notes": ["They are fitted to E = −Σ J e·e over pairs of unit vectors, so a positive J favours parallel spins. There are 4 couplings, out to 9.4 Å, which take in those of longer bonds. The fit misses the energies by 0.00 meV per spin, where those energies span 0.40 meV per spin.", "All of one atom's couplings add up to: Mn +0.37 meV. In such a sum each counts as positive where it favours this order. In the model, parallel spins lie 0.40 meV per spin above this order, with the structure held.", "In the model this order is stable against every small turn, so no spiral, canting or other order lies lower.", "The order's stiffness depends on distant couplings, which stand in for all longer ones, so the Monte Carlo's figure is rough.", "The magnons are from linear spin-wave theory without anisotropy, and long waves travel at 0.18 km/s in the fastest direction and 0.04 in the slowest. But the long waves depend too much on distant couplings for that to be given as a value.", "The remaining notes are on the crystal's structure and ground state.", "The magnetic order is undecided, since the lowest states are too close to rank with confidence.", "The gap depends on the order: in r²SCAN+U+rVV10 and on the same k-points, another state, with a net moment of 5.0 μB per formula unit, has a gap that is 0.19 eV narrower."]}, "run_times": {"this_property": ["r²SCAN+U+rVV10 single point, 14 runs (24 atoms, spin-polarised): from 11 s (18 k-points) to 19 s (3×3×3 k-mesh) on 16 vCPUs (Intel Xeon), summing to 3.4 min.", "UppASD, classical Heisenberg Monte Carlo temperature scan with the model's ground state and spin waves (2 spins and 8 couplings per cell, supercells of some thousands of spins): 14 s on 16 vCPUs (Intel Xeon).", "Together these used 57 vCPU-minutes."]}}